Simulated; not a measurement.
{"material": "TiPt₈ on β-Ga₂O₃(100)", "family": "contacts to zinc oxide and gallium oxide", "design": {"semiconductor": "beta-Ga2O3", "face": "(100)", "contact": "TiPt8"}, "name": "TiPt₈ on β-Ga₂O₃(100)", "semiconductor": "beta-Ga2O3", "semiconductor_face": "(100)", "contact": "TiPt8", "contact_structure": "relaxed from COD 1522696", "contact_space_group": "I4/mmm", "spin": "none, so any magnetic order is left out", "terminating_element": null, "segregated_element": null, "method": "Periodic cells of alternating semiconductor and contact, each with two interfaces and its own orientation of the contact, which takes the strain. The learned potential PET-MAD chose each cell's endings and arrangement. The DFT code then relaxed all but the semiconductor's middle in r²SCAN (PAW, 480 eV). A barrier joins r²SCAN's Fermi level to the bulk's HSE06 band edges through the electrostatic potential in that middle. It and the interface energy are means of the cell's two interfaces. The interface energy is against the bulk semiconductor and the strained contact, whose strain energy is the learned potential's, at the chemical potentials given, which are in the middle of any range that is left free, and against the pure element for any added atoms. That with no reservoir has each cell at the potentials that favour it least, of those that the two crystals allow. A relaxation has settled once its forces are under 0.12 eV/Å and the next step promises under 0.03 eV, or once they are under 0.35 eV/Å and two steps have gained under 0.03 eV.", "check_against_measurements": {"summary": "This method failed its comparison with measurements on such contacts. Against published electron barriers of 28 contacts on ZnO and β-Ga₂O₃, it was 0.57 eV off (root mean square), and 0.28 eV too low on average. The difference between two contacts was 0.75 eV off, which is worse than the 0.25 eV of predicting none, as it makes barriers vary with the metal far more than measured ones do. Compounds and interface energies are unchecked. That comparison came before the search was made to favour stoichiometric faces, and a rerun of most of its cases was still worse than predicting none. The calculated gaps of ZnO and β-Ga₂O₃ are only 2.50 and 4.19 eV, against a measured 3.35 (as quoted in Allen's thesis, University of Canterbury, 2008) and 4.88 (as quoted by Mock et al., Physical Review B 96, 245205, 2017), so hole barriers are probably too low. So these values are this method's, and aren't known to be a real contact's.", "properties": {}}, "notes": ["every interface is clean and at 0 K; the search lets the outer 3 to 4 Å of each crystal mix, which for a reactive metal can take up most or all of the contact, as that may be only 11 Å thick", "the search is short and can miss the lowest arrangement, and the barriers have no image lowering or band bending", "the k-mesh is shifted to leave out the zone's centre, so states at a band's very edge aren't sampled; a negative barrier means that the Fermi level lies in the band, and its size is rough", "in choosing the cells, any more or less O than a stoichiometric face has was priced at whichever end of the semiconductor's range of chemical potentials favours it least"], "caution": "Some of these results are doubtful; see the notes after them.", "electron_barrier_eV": 0.42, "hole_barrier_eV": 3.77, "hse06_band_gap_eV": 4.19, "interface_energy_J_per_m2": 1.26, "interface_energy_with_no_reservoir_J_per_m2": 2.57, "values_are": "means over the cells", "cells_without_a_result": 0, "barrier_standard_error_eV": 0.14, "barrier_standard_error_is": "from the 0.27 eV by which such a contact's cells usually scatter", "chemical_potentials_against_the_elements_eV": {"Ga": -2.61, "O": -1.74, "Ti": -2.2, "Pt": -0.28}, "cells": [{"contact_face": "(110)", "contact_strains_percent": [2.9, -1.0], "area_angstrom2": 70.6, "formula": "Ga63O95Pt48Ti12", "electron_barrier_eV": 0.21, "hole_barrier_eV": 3.97, "interface_energy_J_per_m2": 1.3, "rough_electron_barriers_at_the_semiconductors_upper_and_lower_faces_from_the_field_in_its_middle_eV": [0.12, 0.3], "k_mesh": [4, 4, 1], "largest_force_eV_per_angstrom": 0.102, "relaxation_settled": true, "thickest_mixed_layer_angstrom": 2.1, "contact_atoms": 60, "contact_atoms_over_3.6_angstrom_from_the_semiconductors": 37, "structure_from_the_learned_potential": {"lattice_angstrom": [[6.077, 5.808, 0.0], [-6.077, 5.808, 0.0], [-1.41, 2.25, 37.469]], "species": ["Pt", "Pt", "Pt", "Pt", "Pt", "Pt", "Pt", "Pt", "Pt", "Pt", "Pt", "Pt", "Ti", "Pt", "Ti", "Ti", "Ti", "Ti", "O", "O", "O", "O", "Ga", "O", "Ga", "Ga", "Ga", "O", "O", "O", "Ga", "Ga", "Ga", "Ga", "O", "O", "O", "O", "O", "O", "O", "O", "Ga", "Ga", "Ga", "Ga", "O", "Ga", "Ga", "Ga", "O", "Ga", "O", "O", "O", "O", "O", "O", "O", "O", "O", "O", "O", "O", "O", "O", "Ga", "Ga", "Ga", "Ga", "Ga", "Ga", "Ga", "Ga", "O", "O", "O", "O", "O", "O", "O", "O", "Ga", "Ga", "Ga", "Ga", "Ga", "Ga", "Ga", "Ga", "O", "O", "O", "O", "O", "O", "O", "O", "O", "O", "O", "O", "O", "O", "O", "O", "Ga", "Ga", "Ga", "Ga", "Ga", "Ga", "Ga", "Ga", "O", "O", "O", "O", "O", "O", "O", "O", "Ga", "Ga", "Ga", "Ga", "Ga", "Ga", "Ga", "Ga", "O", "O", "O", "O", "O", "O", "O", "O", "O", "O", "O", "O", "O", "O", "O", "O", "Ga", "Ga", "Ga", "Ga", "Ga", "Ga", "Ga", "Ga", "O", "O", "O", "O", "O", "O", "O", "O", "Ga", "Ga", "Ga", "Ga", "O", "Ga", "O", "Ga", "O", "O", "Ti", "O", "O", "Ti", "O", "Pt", "Pt", "Ti", "Ti", "Ga", "Pt", "Pt", "Pt", "Pt", "Pt", "Pt", "Pt", "Pt", "Pt", "Pt", "Pt", "Pt", "Pt", "Pt", "Pt", "Pt", "Pt", "Pt", "Ti", "Ti", "Ti", "Pt", "Pt", "Pt", "Pt", "Pt", "Pt", "Pt", "Pt", "Pt", "Pt", "Pt", "Pt", "Pt", "Pt", "Pt"], "cartesian_positions_angstrom": [[1.387, 2.648, -15.242], [-0.538, 0.712, -15.204], [-2.657, 6.482, -15.192], [3.383, 4.743, -15.172], [-4.665, 4.591, -15.149], [-0.484, 8.308, -15.104], [-0.524, 4.699, -15.099], [-2.7, 2.531, -15.105], [1.437, 6.483, -14.551], [-2.687, 8.528, -13.469], [-0.527, 10.372, -13.311], [-2.678, 4.587, -13.277], [1.437, 8.601, -13.244], [-0.568, 2.664, -13.265], [1.421, 4.327, -13.213], [-4.635, 6.664, -13.198], [3.882, 6.521, -13.149], [-1.141, 6.632, -12.947], [1.076, 7.604, -11.49], [3.472, 6.573, -11.304], [1.392, 4.537, -11.274], [-4.475, 7.256, -11.155], [-2.993, 3.445, -11.002], [-1.444, 7.154, -11.024], [-2.91, 8.477, -11.005], [0.044, 3.125, -10.947], [0.007, 8.878, -10.636], [-1.524, 9.856, -10.835], [1.434, 10.104, -10.647], [-1.426, 4.234, -10.454], [1.666, 6.148, -10.29], [4.406, 5.648, -9.962], [-4.614, 5.946, -9.878], [-1.422, 5.866, -9.686], [3.0, 8.54, -9.079], [-0.144, 0.143, -9.018], [0.111, 2.786, -9.056], [0.247, 6.004, -9.017], [-3.043, 8.668, -9.031], [2.916, 5.775, -8.947], [-3.068, 5.98, -8.919], [-0.021, 8.652, -8.801], [-1.494, 2.877, -8.066], [1.575, 8.708, -7.869], [-1.585, 8.725, -7.833], [1.55, 2.927, -7.901], [-1.477, 4.546, -7.26], [0.068, 5.737, -7.062], [6.045, 5.771, -7.039], [3.015, 5.749, -7.03], [-4.564, 4.548, -7.082], [-3.038, 5.734, -7.015], [4.533, 4.543, -7.019], [1.525, 4.478, -6.943], [4.554, 7.183, -6.936], [-1.528, 7.132, -6.897], [-4.573, 7.157, -6.902], [1.548, 7.153, -6.854], [-3.032, 5.94, -5.082], [-0.001, 0.145, -5.08], [-0.017, 5.944, -5.093], [3.054, 5.96, -5.065], [-3.038, 8.578, -4.931], [0.0, 2.77, -4.931], [0.0, 8.578, -4.931], [3.038, 8.578, -4.931], [-1.519, 7.369, -4.864], [1.519, 1.561, -4.864], [1.519, 7.369, -4.864], [-1.519, 1.561, -4.864], [-3.038, 4.38, -4.054], [0.0, 10.188, -4.054], [0.0, 4.38, -4.054], [3.038, 4.38, -4.054], [-1.519, 4.423, -3.02], [-4.557, 4.423, -3.02], [1.519, 4.423, -3.02], [4.557, 4.423, -3.02], [-1.519, 7.234, -2.931], [-4.557, 7.234, -2.931], [1.519, 7.234, -2.931], [4.557, 7.234, -2.931], [0.0, 7.276, -1.897], [-3.038, 7.276, -1.897], [3.038, 7.276, -1.897], [0.0, 1.469, -1.897], [-1.519, 4.288, -1.087], [1.519, 10.096, -1.087], [1.519, 4.288, -1.087], [-1.519, 10.096, -1.087], [0.0, 3.079, -1.02], [-3.038, 3.079, -1.02], [3.038, 3.079, -1.02], [0.0, 8.886, -1.02], [0.0, 5.69, -0.913], [-3.038, 5.69, -0.913], [3.038, 5.69, -0.913], [0.0, 11.498, -0.913], [-1.519, 4.504, 0.913], [-4.557, 4.504, 0.913], [1.519, 4.504, 0.913], [4.557, 4.504, 0.913], [-1.519, 7.116, 1.02], [-4.557, 7.116, 1.02], [1.519, 7.116, 1.02], [4.557, 7.116, 1.02], [0.0, 5.907, 1.087], [-3.038, 5.907, 1.087], [3.038, 5.907, 1.087], [0.0, 0.099, 1.087], [-1.519, 2.918, 1.897], [1.519, 8.726, 1.897], [1.519, 2.918, 1.897], [-1.519, 8.726, 1.897], [0.0, 2.961, 2.931], [-3.038, 2.961, 2.931], [3.038, 2.961, 2.931], [0.0, 8.769, 2.931], [0.0, 5.772, 3.02], [-3.038, 5.772, 3.02], [3.038, 5.772, 3.02], [0.0, 11.58, 3.02], [1.519, 5.814, 4.054], [-1.519, 5.814, 4.054], [4.557, 5.814, 4.054], [-4.557, 5.814, 4.054], [0.0, 2.826, 4.864], [3.038, 8.634, 4.864], [-3.038, 8.634, 4.864], [0.0, 8.634, 4.864], [1.519, 1.616, 4.931], [-1.519, 1.616, 4.931], [-1.519, 7.424, 4.931], [1.519, 7.424, 4.931], [1.516, 4.229, 5.074], [-1.519, 4.234, 5.066], [-1.518, 10.037, 5.069], [1.522, 10.047, 5.075], [-3.014, 3.05, 6.897], [0.002, 8.866, 6.902], [3.021, 3.045, 6.919], [-0.014, 3.034, 6.929], [0.005, 5.658, 6.96], [3.05, 5.66, 6.973], [-0.025, 11.476, 7.032], [-3.036, 5.674, 7.032], [-4.557, 4.483, 7.018], [-1.515, 4.463, 7.024], [4.545, 4.438, 7.035], [1.52, 4.445, 7.046], [-0.001, 7.264, 7.815], [3.07, 7.267, 7.813], [-0.012, 1.464, 7.912], [-3.08, 7.289, 7.92], [1.548, 7.269, 8.855], [-1.498, 7.256, 8.9], [1.55, 10.129, 8.961], [-4.603, 7.235, 8.981], [-1.555, 10.154, 8.997], [-1.483, 4.321, 8.992], [1.518, 4.437, 9.007], [4.515, 7.248, 9.031], [0.003, 10.101, 9.92], [-3.014, 4.49, 9.958], [0.022, 4.383, 10.034], [3.033, 4.567, 10.095], [-3.141, 8.561, 10.698], [1.597, 7.3, 10.734], [0.126, 8.487, 10.815], [-1.501, 7.346, 10.801], [0.029, 2.746, 10.917], [-3.024, 6.028, 10.922], [-1.478, 1.61, 11.003], [-2.985, 2.958, 11.068], [-5.998, 5.804, 11.074], [-4.46, 7.3, 11.104], [-0.217, 5.886, 11.152], [2.931, 5.793, 12.131], [-2.297, 8.89, 12.697], [-0.05, 11.091, 12.984], [0.052, 5.998, 13.109], [2.799, 8.801, 13.122], [1.443, 1.508, 13.627], [-1.286, 1.537, 13.803], [1.435, 4.108, 13.981], [-1.272, 4.167, 14.097], [0.027, 8.698, 14.156], [-1.979, 6.792, 14.429], [-4.062, 4.864, 14.438], [2.028, 6.836, 14.49], [4.103, 4.862, 14.596], [-2.039, 4.939, 16.519], [4.093, 6.842, 16.476], [-2.025, 8.739, 16.448], [2.03, 4.901, 16.507], [-4.058, 6.858, 16.414], [2.055, 8.764, 16.431], [0.032, 10.711, 16.402], [0.016, 6.814, 16.398], [0.03, 2.964, 16.275], [0.024, 8.773, 18.325], [0.02, 4.908, 18.336], [0.024, 1.007, 18.307], [-4.117, 4.913, 18.364], [1.957, 6.837, 18.381], [1.953, 2.939, 18.314], [4.162, 4.878, 18.377], [-1.915, 6.844, 18.399], [-1.914, 2.962, 18.314], [0.027, 10.65, 20.311], [0.023, 6.906, 20.305], [0.023, 2.944, 20.178], [-1.992, 8.767, 20.293], [-2.012, 4.897, 20.288], [4.08, 6.818, 20.281], [2.043, 8.785, 20.255], [2.053, 4.884, 20.287], [-4.044, 6.825, 20.303]]}, "structure_relaxed_in_r2scan": {"lattice_angstrom": [[6.077, 5.808, 0.0], [-6.077, 5.808, 0.0], [-1.398, 2.309, 37.422]], "species": ["Pt", "Pt", "Pt", "Pt", "Pt", "Pt", "Pt", "Pt", "Pt", "Pt", "Pt", "Pt", "Ti", "Pt", "Ti", "Ti", "Ti", "Ti", "O", "O", "O", "O", "Ga", "O", "Ga", "Ga", "Ga", "O", "O", "O", "Ga", "Ga", "Ga", "Ga", "O", "O", "O", "O", "O", "O", "O", "O", "Ga", "Ga", "Ga", "Ga", "O", "Ga", "Ga", "Ga", "O", "Ga", "O", "O", "O", "O", "O", "O", "O", "O", "O", "O", "O", "O", "O", "O", "Ga", "Ga", "Ga", "Ga", "Ga", "Ga", "Ga", "Ga", "O", "O", "O", "O", "O", "O", "O", "O", "Ga", "Ga", "Ga", "Ga", "Ga", "Ga", "Ga", "Ga", "O", "O", "O", "O", "O", "O", "O", "O", "O", "O", "O", "O", "O", "O", "O", "O", "Ga", "Ga", "Ga", "Ga", "Ga", "Ga", "Ga", "Ga", "O", "O", "O", "O", "O", "O", "O", "O", "Ga", "Ga", "Ga", "Ga", "Ga", "Ga", "Ga", "Ga", "O", "O", "O", "O", "O", "O", "O", "O", "O", "O", "O", "O", "O", "O", "O", "O", "Ga", "Ga", "Ga", "Ga", "Ga", "Ga", "Ga", "Ga", "O", "O", "O", "O", "O", "O", "O", "O", "Ga", "Ga", "Ga", "Ga", "O", "Ga", "O", "Ga", "O", "O", "Ti", "O", "O", "Ti", "O", "Pt", "Pt", "Ti", "Ti", "Ga", "Pt", "Pt", "Pt", "Pt", "Pt", "Pt", "Pt", "Pt", "Pt", "Pt", "Pt", "Pt", "Pt", "Pt", "Pt", "Pt", "Pt", "Pt", "Ti", "Ti", "Ti", "Pt", "Pt", "Pt", "Pt", "Pt", "Pt", "Pt", "Pt", "Pt", "Pt", "Pt", "Pt", "Pt", "Pt", "Pt"], "cartesian_positions_angstrom": [[1.379, 2.627, -15.185], [-0.555, 0.699, -15.193], [-2.658, 6.477, -15.168], [3.325, 4.767, -15.235], [-4.648, 4.586, -15.08], [-0.447, 8.284, -15.184], [-0.509, 4.69, -15.147], [-2.758, 2.482, -15.151], [1.398, 6.459, -14.424], [-2.638, 8.577, -13.494], [-0.611, 10.311, -13.401], [-2.615, 4.511, -13.301], [1.404, 8.591, -13.223], [-0.624, 2.66, -13.278], [1.416, 4.309, -13.183], [-4.639, 6.648, -13.267], [3.87, 6.482, -13.124], [-1.147, 6.59, -13.02], [1.195, 7.708, -11.376], [3.491, 6.526, -11.29], [1.313, 4.598, -11.267], [-4.472, 7.329, -11.114], [-3.03, 3.516, -11.034], [-1.404, 7.108, -11.08], [-2.861, 8.449, -11.055], [0.051, 3.101, -10.959], [0.041, 8.948, -10.608], [-1.549, 9.804, -10.68], [1.427, 10.203, -10.635], [-1.436, 4.167, -10.381], [1.668, 6.168, -10.254], [4.409, 5.646, -9.934], [-4.605, 6.025, -9.838], [-1.412, 5.85, -9.734], [2.98, 8.555, -9.031], [-0.141, 0.142, -8.979], [0.114, 2.78, -9.024], [0.229, 5.994, -8.99], [-3.052, 8.632, -8.978], [2.916, 5.783, -8.914], [-3.04, 5.957, -8.9], [-0.002, 8.653, -8.771], [-1.501, 2.892, -8.076], [1.577, 8.714, -7.836], [-1.584, 8.726, -7.843], [1.548, 2.931, -7.881], [-1.475, 4.528, -7.178], [0.061, 5.735, -7.061], [6.042, 5.768, -7.028], [3.016, 5.749, -7.019], [-4.562, 4.55, -7.02], [-3.026, 5.732, -7.009], [4.532, 4.536, -6.982], [1.522, 4.483, -6.908], [4.553, 7.186, -6.904], [-1.521, 7.138, -6.861], [-4.574, 7.152, -6.866], [1.542, 7.149, -6.821], [-3.03, 5.95, -5.05], [-0.006, 0.154, -5.045], [-0.015, 5.954, -5.055], [3.055, 5.968, -5.03], [-3.038, 8.578, -4.931], [0.0, 2.77, -4.931], [0.0, 8.578, -4.931], [3.038, 8.578, -4.931], [-1.519, 7.369, -4.864], [1.519, 1.561, -4.864], [1.519, 7.369, -4.864], [-1.519, 1.561, -4.864], [-3.038, 4.38, -4.054], [0.0, 10.188, -4.054], [0.0, 4.38, -4.054], [3.038, 4.38, -4.054], [-1.519, 4.423, -3.02], [-4.557, 4.423, -3.02], [1.519, 4.423, -3.02], [4.557, 4.423, -3.02], [-1.519, 7.234, -2.931], [-4.557, 7.234, -2.931], [1.519, 7.234, -2.931], [4.557, 7.234, -2.931], [0.0, 7.276, -1.897], [-3.038, 7.276, -1.897], [3.038, 7.276, -1.897], [0.0, 1.469, -1.897], [-1.519, 4.288, -1.087], [1.519, 10.096, -1.087], [1.519, 4.288, -1.087], [-1.519, 10.096, -1.087], [0.0, 3.079, -1.02], [-3.038, 3.079, -1.02], [3.038, 3.079, -1.02], [0.0, 8.886, -1.02], [0.0, 5.69, -0.913], [-3.038, 5.69, -0.913], [3.038, 5.69, -0.913], [0.0, 11.498, -0.913], [-1.519, 4.504, 0.913], [-4.557, 4.504, 0.913], [1.519, 4.504, 0.913], [4.557, 4.504, 0.913], [-1.519, 7.116, 1.02], [-4.557, 7.116, 1.02], [1.519, 7.116, 1.02], [4.557, 7.116, 1.02], [0.0, 5.907, 1.087], [-3.038, 5.907, 1.087], [3.038, 5.907, 1.087], [0.0, 0.099, 1.087], [-1.519, 2.918, 1.897], [1.519, 8.726, 1.897], [1.519, 2.918, 1.897], [-1.519, 8.726, 1.897], [0.0, 2.961, 2.931], [-3.038, 2.961, 2.931], [3.038, 2.961, 2.931], [0.0, 8.769, 2.931], [0.0, 5.772, 3.02], [-3.038, 5.772, 3.02], [3.038, 5.772, 3.02], [0.0, 11.58, 3.02], [1.519, 5.814, 4.054], [-1.519, 5.814, 4.054], [4.557, 5.814, 4.054], [-4.557, 5.814, 4.054], [0.0, 2.826, 4.864], [3.038, 8.634, 4.864], [-3.038, 8.634, 4.864], [0.0, 8.634, 4.864], [1.519, 1.616, 4.931], [-1.519, 1.616, 4.931], [-1.519, 7.424, 4.931], [1.519, 7.424, 4.931], [1.516, 4.222, 5.041], [-1.521, 4.225, 5.032], [-1.519, 10.03, 5.036], [1.52, 10.039, 5.043], [-3.019, 3.041, 6.867], [0.0, 8.859, 6.868], [3.022, 3.042, 6.881], [-0.018, 3.032, 6.894], [0.002, 5.658, 6.923], [3.047, 5.659, 6.933], [-0.027, 11.476, 6.988], [-3.034, 5.666, 6.978], [-4.56, 4.482, 7.013], [-1.514, 4.454, 7.018], [4.546, 4.442, 7.028], [1.518, 4.446, 7.038], [-0.006, 7.256, 7.809], [3.074, 7.255, 7.823], [-0.039, 1.456, 7.921], [-3.088, 7.275, 7.893], [1.538, 7.247, 8.834], [-1.512, 7.25, 8.866], [1.55, 10.114, 8.932], [-4.602, 7.221, 8.924], [-1.545, 10.146, 8.964], [-1.485, 4.338, 8.96], [1.52, 4.422, 8.972], [4.507, 7.251, 9.011], [0.006, 10.079, 9.914], [-3.016, 4.496, 9.94], [0.023, 4.361, 10.012], [3.04, 4.517, 10.078], [-3.163, 8.53, 10.701], [1.552, 7.231, 10.73], [0.114, 8.454, 10.778], [-1.529, 7.329, 10.792], [0.037, 2.713, 10.845], [-3.032, 6.026, 10.901], [-1.558, 1.667, 11.084], [-2.986, 2.994, 11.073], [-5.957, 5.755, 11.07], [-4.503, 7.276, 11.105], [-0.215, 5.865, 11.133], [2.926, 5.757, 12.092], [-2.22, 8.941, 12.69], [-0.049, 11.041, 12.976], [0.044, 6.013, 13.119], [2.755, 8.885, 13.167], [1.438, 1.561, 13.555], [-1.273, 1.574, 13.651], [1.463, 4.159, 13.975], [-1.247, 4.188, 14.126], [0.051, 8.712, 14.135], [-1.969, 6.823, 14.408], [-4.102, 4.945, 14.471], [2.051, 6.881, 14.46], [4.164, 4.932, 14.605], [-2.034, 4.978, 16.506], [4.101, 6.914, 16.436], [-2.068, 8.794, 16.408], [2.022, 4.95, 16.492], [-4.046, 6.914, 16.414], [2.06, 8.814, 16.422], [0.033, 10.805, 16.41], [0.019, 6.823, 16.359], [0.044, 3.006, 16.318], [0.017, 8.821, 18.289], [0.019, 4.925, 18.317], [0.013, 1.089, 18.29], [-4.11, 4.972, 18.332], [1.945, 6.873, 18.348], [1.992, 2.993, 18.328], [4.159, 4.945, 18.343], [-1.908, 6.887, 18.353], [-1.955, 3.004, 18.32], [0.031, 10.729, 20.235], [0.005, 6.921, 20.255], [0.022, 2.99, 20.141], [-1.982, 8.808, 20.231], [-2.022, 4.949, 20.272], [4.07, 6.866, 20.27], [2.009, 8.833, 20.181], [2.037, 4.938, 20.274], [-4.04, 6.87, 20.283]]}}, {"contact_face": "(110)", "contact_strains_percent": [3.6, -1.7], "area_angstrom2": 70.6, "formula": "Ga68O103Pt49Ti11", "electron_barrier_eV": 0.63, "hole_barrier_eV": 3.55, "interface_energy_J_per_m2": 1.26, "rough_electron_barriers_at_the_semiconductors_upper_and_lower_faces_from_the_field_in_its_middle_eV": [0.79, 0.48], "k_mesh": [4, 4, 1], "largest_force_eV_per_angstrom": 0.114, "relaxation_settled": true, "thickest_mixed_layer_angstrom": 2.1, "contact_atoms": 60, "contact_atoms_over_3.6_angstrom_from_the_semiconductors": 34, "structure_from_the_learned_potential": {"lattice_angstrom": [[6.077, 5.808, 0.0], [-6.077, 5.808, 0.0], [-0.535, -0.947, 39.467]], "species": ["Pt", "Pt", "Pt", "Pt", "Pt", "Pt", "Pt", "Pt", "Pt", "Pt", "Pt", "Pt", "Pt", "Ti", "Ti", "Ti", "Pt", "Ti", "O", "O", "O", "O", "Ga", "Ga", "O", "Ga", "O", "Ga", "O", "O", "Ga", "Ga", "Ga", "Ga", "O", "O", "O", "O", "O", "O", "O", "O", "Ga", "Ga", "Ga", "Ga", "Ga", "Ga", "Ga", "Ga", "O", "O", "O", "O", "O", "O", "O", "O", "O", "O", "O", "O", "O", "O", "O", "O", "Ga", "Ga", "Ga", "Ga", "Ga", "Ga", "Ga", "Ga", "O", "O", "O", "O", "O", "O", "O", "O", "Ga", "Ga", "Ga", "Ga", "Ga", "Ga", "Ga", "Ga", "O", "O", "O", "O", "O", "O", "O", "O", "O", "O", "O", "O", "O", "O", "O", "O", "Ga", "Ga", "Ga", "Ga", "Ga", "Ga", "Ga", "Ga", "O", "O", "O", "O", "O", "O", "O", "O", "Ga", "Ga", "Ga", "Ga", "Ga", "Ga", "Ga", "Ga", "O", "O", "O", "O", "O", "O", "O", "O", "O", "O", "O", "O", "O", "O", "O", "O", "Ga", "Ga", "Ga", "Ga", "Ga", "Ga", "Ga", "Ga", "O", "O", "O", "O", "O", "O", "O", "O", "Ga", "Ga", "Ga", "Ga", "Ga", "Ga", "O", "O", "Ga", "O", "O", "O", "O", "Ga", "O", "O", "Ti", "O", "O", "Ga", "O", "O", "O", "O", "O", "Ti", "Ti", "Ti", "Pt", "Pt", "Ga", "Ga", "Ga", "Pt", "Pt", "Pt", "Pt", "Pt", "Pt", "Pt", "Pt", "Pt", "Pt", "Pt", "Pt", "Pt", "Pt", "Pt", "Pt", "Pt", "Pt", "Ti", "Ti", "Ti", "Pt", "Pt", "Pt", "Pt", "Pt", "Pt", "Pt", "Pt", "Pt", "Pt", "Pt", "Pt", "Pt", "Pt", "Pt"], "cartesian_positions_angstrom": [[-1.563, 3.006, -15.35], [4.498, 5.003, -15.235], [0.443, 1.049, -15.258], [2.483, 6.861, -15.25], [2.519, 2.894, -15.211], [0.405, 8.704, -15.204], [-3.482, 5.13, -15.198], [0.334, 5.104, -15.199], [-1.555, 6.871, -14.464], [2.579, 8.88, -13.492], [0.365, 3.024, -13.459], [0.486, 10.82, -13.362], [2.386, 5.041, -13.346], [4.51, 6.989, -13.27], [-1.546, 4.652, -13.183], [-3.986, 6.991, -13.138], [-1.636, 9.075, -13.149], [0.89, 7.032, -13.113], [-4.124, 7.172, -11.207], [-1.619, 1.54, -11.212], [-1.492, 4.516, -11.181], [1.257, 7.29, -11.128], [2.89, 8.708, -11.041], [0.004, 3.125, -11.042], [-1.457, 7.504, -10.891], [3.122, 2.973, -10.782], [1.416, 9.963, -10.808], [-0.084, 8.82, -10.677], [1.623, 4.176, -10.807], [-1.515, 10.086, -10.718], [-4.522, 5.795, -10.01], [1.52, 5.81, -9.986], [4.563, 5.944, -9.987], [-1.512, 5.944, -9.949], [-0.038, 2.894, -9.11], [-3.036, 2.885, -9.082], [0.037, 0.193, -9.019], [3.03, 5.984, -8.989], [0.008, 5.819, -8.965], [-3.026, 5.81, -8.964], [-3.044, 8.624, -8.869], [0.002, 8.643, -8.799], [-1.529, 2.915, -7.976], [1.456, 2.91, -7.93], [1.581, 8.724, -7.876], [-1.541, 8.726, -7.792], [-6.067, 5.771, -7.048], [3.03, 5.761, -7.039], [-0.003, 5.718, -7.023], [-3.032, 5.729, -7.023], [4.557, 4.576, -7.041], [1.513, 4.519, -7.054], [-4.548, 4.537, -7.033], [-1.518, 4.489, -7.036], [4.563, 7.18, -6.934], [-4.586, 7.161, -6.907], [1.547, 7.149, -6.888], [-1.524, 7.117, -6.871], [-3.047, 5.954, -5.069], [-0.005, 0.15, -5.075], [0.007, 5.951, -5.072], [3.046, 5.956, -5.073], [-3.038, 8.578, -4.931], [0.0, 2.77, -4.931], [0.0, 8.578, -4.931], [3.038, 8.578, -4.931], [-1.519, 7.369, -4.864], [1.519, 1.561, -4.864], [1.519, 7.369, -4.864], [-1.519, 1.561, -4.864], [-3.038, 4.38, -4.054], [0.0, 10.188, -4.054], [0.0, 4.38, -4.054], [3.038, 4.38, -4.054], [-1.519, 4.423, -3.02], [-4.557, 4.423, -3.02], [1.519, 4.423, -3.02], [4.557, 4.423, -3.02], [-1.519, 7.234, -2.931], [-4.557, 7.234, -2.931], [1.519, 7.234, -2.931], [4.557, 7.234, -2.931], [0.0, 7.276, -1.897], [-3.038, 7.276, -1.897], [3.038, 7.276, -1.897], [0.0, 1.469, -1.897], [-1.519, 4.288, -1.087], [1.519, 10.096, -1.087], [1.519, 4.288, -1.087], [-1.519, 10.096, -1.087], [0.0, 3.079, -1.02], [-3.038, 3.079, -1.02], [3.038, 3.079, -1.02], [0.0, 8.886, -1.02], [0.0, 5.69, -0.913], [-3.038, 5.69, -0.913], [3.038, 5.69, -0.913], [0.0, 11.498, -0.913], [-1.519, 4.504, 0.913], [-4.557, 4.504, 0.913], [1.519, 4.504, 0.913], [4.557, 4.504, 0.913], [-1.519, 7.116, 1.02], [-4.557, 7.116, 1.02], [1.519, 7.116, 1.02], [4.557, 7.116, 1.02], [0.0, 5.907, 1.087], [-3.038, 5.907, 1.087], [3.038, 5.907, 1.087], [0.0, 0.099, 1.087], [-1.519, 2.918, 1.897], [1.519, 8.726, 1.897], [1.519, 2.918, 1.897], [-1.519, 8.726, 1.897], [0.0, 2.961, 2.931], [-3.038, 2.961, 2.931], [3.038, 2.961, 2.931], [0.0, 8.769, 2.931], [0.0, 5.772, 3.02], [-3.038, 5.772, 3.02], [3.038, 5.772, 3.02], [0.0, 11.58, 3.02], [1.519, 5.814, 4.054], [-1.519, 5.814, 4.054], [4.557, 5.814, 4.054], [-4.557, 5.814, 4.054], [0.0, 2.826, 4.864], [3.038, 8.634, 4.864], [-3.038, 8.634, 4.864], [0.0, 8.634, 4.864], [1.519, 1.616, 4.931], [-1.519, 1.616, 4.931], [-1.519, 7.424, 4.931], [1.519, 7.424, 4.931], [1.515, 4.234, 5.07], [-1.515, 4.234, 5.065], [-1.516, 10.042, 5.058], [1.516, 10.046, 5.063], [-3.029, 3.055, 6.874], [3.034, 3.041, 6.891], [-0.008, 8.852, 6.899], [0.0, 3.041, 6.911], [3.027, 5.646, 6.992], [-0.008, 5.635, 7.02], [-3.017, 5.658, 7.02], [-0.001, 11.463, 7.018], [-4.545, 4.466, 7.016], [4.549, 4.448, 7.016], [-1.517, 4.432, 7.056], [1.513, 4.432, 7.061], [3.034, 7.271, 7.81], [-0.041, 7.254, 7.854], [-3.0, 7.279, 7.876], [0.007, 1.46, 7.878], [1.516, 7.323, 8.855], [-1.544, 1.509, 8.9], [-4.536, 7.277, 8.909], [-1.514, 7.293, 8.973], [-1.547, 10.118, 8.962], [1.566, 10.124, 8.967], [1.516, 4.328, 9.047], [-1.529, 4.303, 9.06], [0.007, 9.934, 9.862], [-3.049, 4.519, 10.039], [3.057, 4.402, 10.049], [-0.002, 4.338, 10.087], [1.45, 7.148, 10.736], [-1.611, 1.601, 10.79], [-0.033, 11.586, 10.828], [3.03, 6.065, 10.89], [1.646, 1.64, 10.799], [0.014, 2.663, 10.947], [-0.007, 5.947, 11.003], [0.07, 8.499, 10.992], [-3.071, 6.061, 11.041], [-1.505, 7.3, 11.024], [-2.993, 8.654, 11.07], [2.973, 8.717, 11.131], [5.948, 5.721, 12.625], [4.624, 7.063, 12.858], [-4.793, 6.88, 13.113], [2.652, 8.892, 13.037], [-1.301, 7.312, 13.104], [1.856, 7.128, 13.2], [1.123, 10.125, 13.272], [4.641, 4.613, 13.398], [0.023, 4.704, 13.472], [0.179, 6.417, 13.915], [3.412, 6.036, 14.095], [-3.984, 5.743, 14.47], [1.797, 3.966, 14.509], [-1.923, 4.04, 14.564], [-2.269, 8.09, 14.562], [-0.122, 2.175, 14.69], [-0.093, 9.715, 14.777], [-0.076, 0.115, 16.146], [-0.106, 7.796, 16.208], [1.872, 6.017, 16.26], [-2.102, 6.032, 16.275], [3.919, 7.719, 16.255], [3.853, 4.125, 16.306], [1.91, 1.968, 16.347], [-4.049, 3.972, 16.334], [-0.091, 4.067, 16.517], [1.937, 7.835, 18.361], [-0.084, 2.027, 18.396], [-2.111, 7.877, 18.372], [1.931, 4.026, 18.418], [-0.078, 9.817, 18.288], [-2.1, 4.001, 18.394], [-4.137, 5.931, 18.358], [-0.099, 5.97, 18.403], [3.973, 5.948, 18.342], [-2.118, 5.947, 20.288], [1.928, 5.936, 20.313], [-0.06, 0.106, 20.268], [-4.128, 4.043, 20.283], [-0.089, 4.059, 20.331], [3.988, 4.05, 20.246], [1.943, 2.007, 20.298], [-0.077, 7.832, 20.295], [-2.106, 1.995, 20.299], [-4.098, 5.939, 22.207], [-0.123, 5.954, 22.226], [3.971, 5.89, 22.158], [-2.11, 4.071, 22.223], [1.946, 3.996, 22.218], [-0.076, 9.802, 22.212], [-2.11, 7.836, 22.239], [1.931, 7.859, 22.233], [-0.063, 2.04, 22.231]]}, "structure_relaxed_in_r2scan": {"lattice_angstrom": [[6.077, 5.808, 0.0], [-6.077, 5.808, 0.0], [-0.48, -0.961, 39.395]], "species": ["Pt", "Pt", "Pt", "Pt", "Pt", "Pt", "Pt", "Pt", "Pt", "Pt", "Pt", "Pt", "Pt", "Ti", "Ti", "Ti", "Pt", "Ti", "O", "O", "O", "O", "Ga", "Ga", "O", "Ga", "O", "Ga", "O", "O", "Ga", "Ga", "Ga", "Ga", "O", "O", "O", "O", "O", "O", "O", "O", "Ga", "Ga", "Ga", "Ga", "Ga", "Ga", "Ga", "Ga", "O", "O", "O", "O", "O", "O", "O", "O", "O", "O", "O", "O", "O", "O", "O", "O", "Ga", "Ga", "Ga", "Ga", "Ga", "Ga", "Ga", "Ga", "O", "O", "O", "O", "O", "O", "O", "O", "Ga", "Ga", "Ga", "Ga", "Ga", "Ga", "Ga", "Ga", "O", "O", "O", "O", "O", "O", "O", "O", "O", "O", "O", "O", "O", "O", "O", "O", "Ga", "Ga", "Ga", "Ga", "Ga", "Ga", "Ga", "Ga", "O", "O", "O", "O", "O", "O", "O", "O", "Ga", "Ga", "Ga", "Ga", "Ga", "Ga", "Ga", "Ga", "O", "O", "O", "O", "O", "O", "O", "O", "O", "O", "O", "O", "O", "O", "O", "O", "Ga", "Ga", "Ga", "Ga", "Ga", "Ga", "Ga", "Ga", "O", "O", "O", "O", "O", "O", "O", "O", "Ga", "Ga", "Ga", "Ga", "Ga", "Ga", "O", "O", "Ga", "O", "O", "O", "O", "Ga", "O", "O", "Ti", "O", "O", "Ga", "O", "O", "O", "O", "O", "Ti", "Ti", "Ti", "Pt", "Pt", "Ga", "Ga", "Ga", "Pt", "Pt", "Pt", "Pt", "Pt", "Pt", "Pt", "Pt", "Pt", "Pt", "Pt", "Pt", "Pt", "Pt", "Pt", "Pt", "Pt", "Pt", "Ti", "Ti", "Ti", "Pt", "Pt", "Pt", "Pt", "Pt", "Pt", "Pt", "Pt", "Pt", "Pt", "Pt", "Pt", "Pt", "Pt", "Pt"], "cartesian_positions_angstrom": [[-1.651, 3.082, -15.31], [4.398, 5.112, -15.295], [0.351, 1.123, -15.26], [2.401, 6.964, -15.239], [2.512, 2.853, -15.223], [0.25, 8.694, -15.21], [-3.553, 5.227, -15.254], [0.21, 5.168, -15.269], [-1.607, 6.859, -14.259], [2.437, 9.017, -13.497], [0.349, 3.103, -13.47], [0.385, 10.813, -13.456], [2.248, 5.049, -13.451], [4.437, 7.041, -13.342], [-1.611, 4.662, -13.117], [-4.063, 6.985, -13.166], [-1.788, 9.195, -13.205], [0.833, 7.042, -13.126], [-4.066, 7.125, -11.222], [-1.752, 1.484, -11.255], [-1.468, 4.553, -11.135], [1.264, 7.285, -11.098], [2.84, 8.644, -11.087], [0.039, 3.212, -11.073], [-1.41, 7.53, -10.843], [3.156, 2.974, -10.819], [1.432, 9.924, -10.691], [-0.064, 8.822, -10.571], [1.653, 4.164, -10.708], [-1.48, 10.07, -10.66], [-4.508, 5.794, -10.001], [1.535, 5.818, -9.952], [4.562, 5.948, -10.002], [-1.508, 5.971, -9.926], [-0.04, 2.888, -9.103], [-3.03, 2.862, -9.034], [0.036, 0.194, -9.005], [3.051, 5.968, -8.949], [0.014, 5.83, -8.927], [-3.018, 5.82, -8.929], [-3.029, 8.615, -8.854], [0.008, 8.64, -8.706], [-1.52, 2.913, -7.975], [1.461, 2.914, -7.958], [1.607, 8.732, -7.846], [-1.555, 8.732, -7.764], [-6.063, 5.775, -7.055], [3.036, 5.755, -7.033], [0.004, 5.708, -7.016], [-3.026, 5.73, -7.017], [4.561, 4.571, -6.975], [1.518, 4.506, -7.021], [-4.541, 4.542, -6.98], [-1.512, 4.483, -6.999], [4.572, 7.181, -6.893], [-4.587, 7.171, -6.883], [1.556, 7.144, -6.848], [-1.528, 7.114, -6.83], [-3.045, 5.963, -5.035], [0.001, 0.158, -5.042], [0.009, 5.957, -5.041], [3.046, 5.962, -5.038], [-3.038, 8.578, -4.931], [0.0, 2.77, -4.931], [0.0, 8.578, -4.931], [3.038, 8.578, -4.931], [-1.519, 7.369, -4.864], [1.519, 1.561, -4.864], [1.519, 7.369, -4.864], [-1.519, 1.561, -4.864], [-3.038, 4.38, -4.054], [0.0, 10.188, -4.054], [0.0, 4.38, -4.054], [3.038, 4.38, -4.054], [-1.519, 4.423, -3.02], [-4.557, 4.423, -3.02], [1.519, 4.423, -3.02], [4.557, 4.423, -3.02], [-1.519, 7.234, -2.931], [-4.557, 7.234, -2.931], [1.519, 7.234, -2.931], [4.557, 7.234, -2.931], [0.0, 7.276, -1.897], [-3.038, 7.276, -1.897], [3.038, 7.276, -1.897], [0.0, 1.469, -1.897], [-1.519, 4.288, -1.087], [1.519, 10.096, -1.087], [1.519, 4.288, -1.087], [-1.519, 10.096, -1.087], [0.0, 3.079, -1.02], [-3.038, 3.079, -1.02], [3.038, 3.079, -1.02], [0.0, 8.886, -1.02], [0.0, 5.69, -0.913], [-3.038, 5.69, -0.913], [3.038, 5.69, -0.913], [0.0, 11.498, -0.913], [-1.519, 4.504, 0.913], [-4.557, 4.504, 0.913], [1.519, 4.504, 0.913], [4.557, 4.504, 0.913], [-1.519, 7.116, 1.02], [-4.557, 7.116, 1.02], [1.519, 7.116, 1.02], [4.557, 7.116, 1.02], [0.0, 5.907, 1.087], [-3.038, 5.907, 1.087], [3.038, 5.907, 1.087], [0.0, 0.099, 1.087], [-1.519, 2.918, 1.897], [1.519, 8.726, 1.897], [1.519, 2.918, 1.897], [-1.519, 8.726, 1.897], [0.0, 2.961, 2.931], [-3.038, 2.961, 2.931], [3.038, 2.961, 2.931], [0.0, 8.769, 2.931], [0.0, 5.772, 3.02], [-3.038, 5.772, 3.02], [3.038, 5.772, 3.02], [0.0, 11.58, 3.02], [1.519, 5.814, 4.054], [-1.519, 5.814, 4.054], [4.557, 5.814, 4.054], [-4.557, 5.814, 4.054], [0.0, 2.826, 4.864], [3.038, 8.634, 4.864], [-3.038, 8.634, 4.864], [0.0, 8.634, 4.864], [1.519, 1.616, 4.931], [-1.519, 1.616, 4.931], [-1.519, 7.424, 4.931], [1.519, 7.424, 4.931], [1.519, 4.224, 5.035], [-1.514, 4.226, 5.036], [-1.514, 10.035, 5.03], [1.52, 10.04, 5.035], [-3.024, 3.048, 6.847], [3.032, 3.033, 6.865], [0.001, 8.851, 6.862], [0.009, 3.03, 6.884], [3.036, 5.647, 6.946], [0.003, 5.637, 6.967], [-3.015, 5.664, 6.988], [0.008, 11.473, 6.99], [-4.539, 4.468, 7.016], [4.557, 4.448, 7.016], [-1.509, 4.435, 7.058], [1.521, 4.427, 7.06], [3.043, 7.26, 7.809], [-0.031, 7.246, 7.844], [-3.009, 7.273, 7.903], [0.028, 1.456, 7.906], [1.522, 7.314, 8.827], [-1.537, 1.507, 8.879], [-4.53, 7.272, 8.938], [-1.498, 7.296, 8.931], [-1.539, 10.107, 8.929], [1.568, 10.117, 8.939], [1.523, 4.321, 9.007], [-1.508, 4.294, 9.012], [0.011, 9.934, 9.855], [-3.03, 4.481, 10.008], [3.06, 4.372, 10.031], [0.01, 4.311, 10.074], [1.465, 7.138, 10.732], [-1.601, 1.569, 10.797], [-0.059, 11.568, 10.796], [3.029, 6.048, 10.813], [1.662, 1.593, 10.912], [0.016, 2.648, 10.912], [0.001, 5.94, 10.927], [0.078, 8.481, 10.946], [-3.007, 6.034, 10.953], [-1.486, 7.277, 11.042], [-2.97, 8.63, 11.028], [2.976, 8.699, 11.087], [5.941, 5.715, 12.614], [4.614, 7.043, 12.792], [-4.686, 6.828, 12.898], [2.646, 8.899, 13.014], [-1.306, 7.301, 13.078], [1.867, 7.138, 13.124], [1.094, 10.095, 13.236], [4.623, 4.607, 13.36], [0.16, 4.786, 13.39], [0.223, 6.466, 13.874], [3.452, 5.994, 14.125], [-4.002, 5.781, 14.427], [1.809, 3.973, 14.452], [-1.998, 4.053, 14.594], [-2.263, 8.074, 14.599], [-0.189, 2.286, 14.71], [-0.114, 9.704, 14.749], [-0.143, 0.176, 15.964], [-0.129, 7.811, 16.186], [1.821, 6.032, 16.203], [-2.152, 6.062, 16.25], [3.842, 7.742, 16.258], [3.827, 4.184, 16.29], [1.867, 2.011, 16.311], [-4.145, 4.043, 16.352], [-0.135, 4.128, 16.522], [1.898, 7.863, 18.332], [-0.118, 2.054, 18.341], [-2.152, 7.934, 18.344], [1.902, 4.099, 18.372], [-0.115, 9.887, 18.246], [-2.16, 4.045, 18.362], [-4.182, 5.986, 18.313], [-0.142, 6.027, 18.35], [3.955, 5.986, 18.301], [-2.15, 6.003, 20.215], [1.902, 5.986, 20.267], [-0.107, 0.158, 20.218], [-4.167, 4.079, 20.218], [-0.122, 4.095, 20.265], [3.965, 4.104, 20.207], [1.901, 2.078, 20.222], [-0.113, 7.892, 20.221], [-2.127, 2.055, 20.24], [-4.13, 5.989, 22.091], [-0.163, 6.003, 22.129], [3.94, 5.978, 22.079], [-2.147, 4.122, 22.137], [1.896, 4.055, 22.163], [-0.091, 9.85, 22.164], [-2.144, 7.898, 22.145], [1.887, 7.908, 22.171], [-0.077, 2.082, 22.18]]}}, {"contact_face": "(211)", "contact_strains_percent": [6.2, -1.3], "area_angstrom2": 52.9, "formula": "Ga40O60Pt41Ti8", "electron_barrier_eV": 0.4, "hole_barrier_eV": 3.79, "interface_energy_J_per_m2": 1.19, "rough_electron_barriers_at_the_semiconductors_upper_and_lower_faces_from_the_field_in_its_middle_eV": [0.23, 0.58], "k_mesh": [4, 4, 1], "largest_force_eV_per_angstrom": 0.061, "relaxation_settled": true, "thickest_mixed_layer_angstrom": 1.3, "contact_atoms": 49, "contact_atoms_over_3.6_angstrom_from_the_semiconductors": 30, "structure_from_the_learned_potential": {"lattice_angstrom": [[3.038, 5.808, 0.0], [-6.077, 5.808, 0.0], [0.89, -1.468, 35.023]], "species": ["Ti", "Pt", "Pt", "Pt", "Pt", "Pt", "Pt", "Pt", "Pt", "Pt", "Ga", "Ti", "Ga", "Ti", "O", "O", "O", "O", "O", "O", "Ga", "Ga", "Ga", "Ga", "Ga", "O", "Ga", "O", "O", "O", "O", "O", "O", "O", "O", "O", "O", "O", "Ga", "Ga", "Ga", "Ga", "Ga", "Ga", "O", "O", "O", "O", "O", "O", "Ga", "Ga", "Ga", "Ga", "Ga", "Ga", "O", "O", "O", "O", "O", "O", "O", "O", "O", "O", "O", "O", "Ga", "Ga", "Ga", "Ga", "Ga", "Ga", "O", "O", "O", "O", "O", "O", "Ga", "Ga", "Ga", "Ga", "Ga", "Ga", "O", "O", "O", "O", "O", "O", "O", "O", "O", "O", "O", "Ga", "O", "Ga", "Ga", "Ga", "Ga", "Ga", "O", "O", "O", "O", "O", "O", "Ti", "Ga", "Ga", "Pt", "Ti", "Pt", "Pt", "Pt", "Pt", "Pt", "Pt", "Pt", "Pt", "Pt", "Ti", "Pt", "Pt", "Pt", "Pt", "Pt", "Pt", "Pt", "Ti", "Pt", "Pt", "Pt", "Pt", "Pt", "Pt", "Pt", "Pt", "Ti", "Pt", "Pt", "Pt", "Pt", "Pt", "Pt", "Pt"], "cartesian_positions_angstrom": [[-2.687, 2.997, -13.41], [-0.605, 1.124, -13.448], [-4.589, 4.932, -13.292], [-0.176, 4.009, -12.516], [-2.233, 5.886, -12.429], [-4.34, 7.633, -12.175], [-3.696, 10.414, -11.741], [0.509, 6.762, -11.603], [-1.763, 8.523, -11.562], [-2.4, 3.686, -10.924], [-0.334, 2.143, -10.795], [-4.394, 5.597, -10.545], [-1.482, 6.125, -10.093], [1.75, 4.901, -9.496], [-3.108, 6.024, -9.083], [0.059, 5.771, -9.026], [-5.899, 5.905, -9.063], [0.033, 2.896, -8.955], [-0.03, 8.725, -8.888], [-3.192, 8.976, -8.895], [-1.592, 8.797, -7.948], [-1.537, 2.945, -7.901], [1.477, 2.798, -7.785], [-3.029, 5.733, -7.111], [-0.04, 5.828, -7.078], [1.507, 4.59, -7.213], [-6.039, 5.764, -7.012], [-1.51, 4.559, -7.028], [-4.554, 4.548, -6.972], [-1.56, 7.189, -6.957], [1.556, 7.161, -6.913], [-4.56, 7.101, -6.827], [-3.018, 5.96, -5.079], [-0.03, 0.143, -5.063], [0.006, 5.956, -5.101], [-3.038, 8.578, -4.931], [0.0, 2.77, -4.931], [0.0, 8.578, -4.931], [-1.519, 7.369, -4.864], [-4.557, 7.369, -4.864], [-1.519, 1.561, -4.864], [-3.038, 4.38, -4.054], [-3.038, 10.188, -4.054], [0.0, 4.38, -4.054], [-1.519, 4.423, -3.02], [-4.557, 4.423, -3.02], [1.519, 4.423, -3.02], [-1.519, 7.234, -2.931], [-4.557, 7.234, -2.931], [1.519, 7.234, -2.931], [0.0, 7.276, -1.897], [-3.038, 7.276, -1.897], [0.0, 1.469, -1.897], [-1.519, 4.288, -1.087], [-1.519, 10.096, -1.087], [1.519, 4.288, -1.087], [0.0, 3.079, -1.02], [-3.038, 3.079, -1.02], [-3.038, 8.886, -1.02], [0.0, 5.69, -0.913], [-3.038, 5.69, -0.913], [-3.038, 11.498, -0.913], [-1.519, 4.504, 0.913], [-4.557, 4.504, 0.913], [1.519, 4.504, 0.913], [-1.519, 7.116, 1.02], [-4.557, 7.116, 1.02], [1.519, 7.116, 1.02], [0.0, 5.907, 1.087], [-3.038, 5.907, 1.087], [0.0, 0.099, 1.087], [-1.519, 2.918, 1.897], [-1.519, 8.726, 1.897], [1.519, 2.918, 1.897], [0.0, 2.961, 2.931], [-3.038, 2.961, 2.931], [-3.038, 8.769, 2.931], [0.0, 5.772, 3.02], [-3.038, 5.772, 3.02], [-3.038, 11.58, 3.02], [1.519, 5.814, 4.054], [-1.519, 5.814, 4.054], [-4.557, 5.814, 4.054], [0.0, 2.826, 4.864], [0.0, 8.634, 4.864], [-3.038, 8.634, 4.864], [-4.557, 7.424, 4.931], [-1.519, 1.616, 4.931], [-1.519, 7.424, 4.931], [1.535, 4.248, 5.084], [-1.536, 4.239, 5.093], [-1.524, 10.043, 5.088], [-0.003, 3.116, 6.832], [-3.028, 2.965, 6.902], [-3.081, 8.796, 6.903], [-3.027, 5.654, 7.014], [-3.017, 11.326, 7.139], [-4.47, 4.327, 7.055], [0.013, 5.571, 7.16], [1.522, 4.358, 7.099], [-1.552, 4.437, 7.162], [-0.018, 1.48, 7.496], [-0.064, 7.212, 7.965], [-3.14, 7.246, 7.962], [1.645, 7.126, 8.754], [-4.808, 7.202, 8.841], [-1.595, 7.376, 8.921], [-4.401, 4.495, 8.993], [-1.638, 4.051, 9.116], [1.901, 4.172, 9.163], [-2.84, 11.279, 9.512], [-1.254, 2.537, 10.222], [-2.973, 4.801, 10.278], [-2.43, 7.198, 10.941], [1.743, 3.401, 10.944], [-0.25, 5.445, 11.328], [2.278, 6.111, 11.767], [-2.013, 9.922, 11.83], [0.058, 8.121, 11.878], [-0.362, 3.038, 12.535], [-4.44, 6.992, 12.669], [-2.507, 4.959, 12.798], [1.971, 3.957, 13.579], [-1.994, 7.72, 13.69], [0.026, 5.894, 13.734], [-0.517, 0.825, 14.508], [-4.567, 4.659, 14.57], [-2.551, 2.729, 14.562], [-2.028, 5.579, 15.424], [-0.054, 3.639, 15.367], [-4.085, 7.485, 15.44], [0.415, 6.397, 16.295], [-1.589, 8.29, 16.3], [-3.596, 10.198, 16.336], [-2.143, 3.286, 17.182], [-0.088, 1.326, 17.219], [-4.185, 5.189, 17.212], [-3.648, 8.045, 18.03], [-1.66, 6.117, 18.093], [0.392, 4.152, 18.098], [-1.214, 8.863, 18.948], [-3.204, 10.758, 18.959], [0.876, 6.872, 19.013], [-3.75, 5.734, 19.85], [-1.7, 3.787, 19.878], [0.271, 1.829, 19.881], [0.826, 4.731, 20.716], [-3.319, 8.523, 20.664], [-1.253, 6.613, 20.777]]}, "structure_relaxed_in_r2scan": {"lattice_angstrom": [[3.038, 5.808, 0.0], [-6.077, 5.808, 0.0], [0.858, -1.534, 34.989]], "species": ["Ti", "Pt", "Pt", "Pt", "Pt", "Pt", "Pt", "Pt", "Pt", "Pt", "Ga", "Ti", "Ga", "Ti", "O", "O", "O", "O", "O", "O", "Ga", "Ga", "Ga", "Ga", "Ga", "O", "Ga", "O", "O", "O", "O", "O", "O", "O", "O", "O", "O", "O", "Ga", "Ga", "Ga", "Ga", "Ga", "Ga", "O", "O", "O", "O", "O", "O", "Ga", "Ga", "Ga", "Ga", "Ga", "Ga", "O", "O", "O", "O", "O", "O", "O", "O", "O", "O", "O", "O", "Ga", "Ga", "Ga", "Ga", "Ga", "Ga", "O", "O", "O", "O", "O", "O", "Ga", "Ga", "Ga", "Ga", "Ga", "Ga", "O", "O", "O", "O", "O", "O", "O", "O", "O", "O", "O", "Ga", "O", "Ga", "Ga", "Ga", "Ga", "Ga", "O", "O", "O", "O", "O", "O", "Ti", "Ga", "Ga", "Pt", "Ti", "Pt", "Pt", "Pt", "Pt", "Pt", "Pt", "Pt", "Pt", "Pt", "Ti", "Pt", "Pt", "Pt", "Pt", "Pt", "Pt", "Pt", "Ti", "Pt", "Pt", "Pt", "Pt", "Pt", "Pt", "Pt", "Pt", "Ti", "Pt", "Pt", "Pt", "Pt", "Pt", "Pt", "Pt"], "cartesian_positions_angstrom": [[-2.73, 3.142, -13.479], [-0.665, 1.247, -13.464], [-4.577, 5.116, -13.283], [-0.199, 4.146, -12.569], [-2.252, 6.148, -12.397], [-4.42, 7.81, -12.165], [-3.747, 10.642, -11.765], [0.377, 6.909, -11.651], [-1.849, 8.755, -11.616], [-2.449, 3.766, -11.012], [-0.417, 2.282, -10.827], [-4.362, 5.726, -10.564], [-1.394, 5.892, -10.088], [1.853, 4.862, -9.51], [-3.049, 6.034, -9.068], [0.156, 5.709, -8.993], [-5.84, 5.875, -9.01], [-0.016, 2.856, -8.916], [-0.055, 8.731, -8.848], [-3.233, 8.992, -8.859], [-1.608, 8.786, -7.933], [-1.579, 2.93, -7.877], [1.423, 2.814, -7.752], [-3.026, 5.728, -7.128], [-0.02, 5.797, -7.064], [1.513, 4.554, -7.06], [-6.034, 5.744, -6.996], [-1.507, 4.553, -6.997], [-4.551, 4.536, -6.933], [-1.557, 7.175, -6.917], [1.552, 7.146, -6.868], [-4.56, 7.102, -6.806], [-3.024, 5.968, -5.038], [-0.019, 0.156, -5.02], [-0.001, 5.966, -5.053], [-3.038, 8.578, -4.931], [0.0, 2.77, -4.931], [0.0, 8.578, -4.931], [-1.519, 7.369, -4.864], [-4.557, 7.369, -4.864], [-1.519, 1.561, -4.864], [-3.038, 4.38, -4.054], [-3.038, 10.188, -4.054], [0.0, 4.38, -4.054], [-1.519, 4.423, -3.02], [-4.557, 4.423, -3.02], [1.519, 4.423, -3.02], [-1.519, 7.234, -2.931], [-4.557, 7.234, -2.931], [1.519, 7.234, -2.931], [0.0, 7.276, -1.897], [-3.038, 7.276, -1.897], [0.0, 1.469, -1.897], [-1.519, 4.288, -1.087], [-1.519, 10.096, -1.087], [1.519, 4.288, -1.087], [0.0, 3.079, -1.02], [-3.038, 3.079, -1.02], [-3.038, 8.886, -1.02], [0.0, 5.69, -0.913], [-3.038, 5.69, -0.913], [-3.038, 11.498, -0.913], [-1.519, 4.504, 0.913], [-4.557, 4.504, 0.913], [1.519, 4.504, 0.913], [-1.519, 7.116, 1.02], [-4.557, 7.116, 1.02], [1.519, 7.116, 1.02], [0.0, 5.907, 1.087], [-3.038, 5.907, 1.087], [0.0, 0.099, 1.087], [-1.519, 2.918, 1.897], [-1.519, 8.726, 1.897], [1.519, 2.918, 1.897], [0.0, 2.961, 2.931], [-3.038, 2.961, 2.931], [-3.038, 8.769, 2.931], [0.0, 5.772, 3.02], [-3.038, 5.772, 3.02], [-3.038, 11.58, 3.02], [1.519, 5.814, 4.054], [-1.519, 5.814, 4.054], [-4.557, 5.814, 4.054], [0.0, 2.826, 4.864], [0.0, 8.634, 4.864], [-3.038, 8.634, 4.864], [-4.557, 7.424, 4.931], [-1.519, 1.616, 4.931], [-1.519, 7.424, 4.931], [1.535, 4.236, 5.048], [-1.529, 4.227, 5.049], [-1.523, 10.034, 5.054], [0.003, 3.1, 6.81], [-3.027, 2.972, 6.874], [-3.078, 8.791, 6.877], [-3.018, 5.646, 6.969], [-3.022, 11.332, 7.079], [-4.471, 4.336, 7.054], [0.019, 5.568, 7.117], [1.526, 4.353, 7.114], [-1.545, 4.435, 7.182], [-0.01, 1.473, 7.513], [-0.06, 7.209, 7.941], [-3.132, 7.228, 7.945], [1.64, 7.123, 8.736], [-4.794, 7.188, 8.826], [-1.589, 7.349, 8.883], [-4.394, 4.496, 8.968], [-1.613, 4.043, 9.096], [1.879, 4.176, 9.137], [-2.863, 11.247, 9.525], [-1.22, 2.523, 10.232], [-2.987, 4.732, 10.293], [-2.406, 7.16, 10.983], [1.728, 3.386, 10.965], [-0.197, 5.486, 11.331], [2.354, 6.153, 11.71], [-2.039, 9.871, 11.819], [0.071, 8.171, 11.864], [-0.363, 3.04, 12.531], [-4.413, 7.032, 12.698], [-2.509, 4.98, 12.797], [1.953, 3.993, 13.555], [-1.954, 7.73, 13.711], [0.032, 5.883, 13.739], [-0.522, 0.83, 14.467], [-4.579, 4.662, 14.55], [-2.545, 2.758, 14.563], [-2.038, 5.6, 15.412], [-0.059, 3.651, 15.348], [-4.08, 7.481, 15.398], [0.409, 6.41, 16.251], [-1.591, 8.327, 16.301], [-3.605, 10.216, 16.312], [-2.162, 3.316, 17.19], [-0.108, 1.345, 17.176], [-4.209, 5.212, 17.197], [-3.658, 8.052, 17.987], [-1.679, 6.144, 18.06], [0.377, 4.166, 18.046], [-1.258, 8.911, 18.932], [-3.235, 10.806, 18.918], [0.843, 6.914, 18.944], [-3.795, 5.793, 19.829], [-1.733, 3.852, 19.863], [0.222, 1.876, 19.825], [0.757, 4.786, 20.643], [-3.382, 8.574, 20.63], [-1.293, 6.715, 20.691]]}}, {"contact_face": "(211)", "contact_strains_percent": [6.2, -1.3], "area_angstrom2": 52.9, "formula": "Ga44O66Pt41Ti9", "electron_barrier_eV": 0.44, "hole_barrier_eV": 3.75, "interface_energy_J_per_m2": 1.29, "rough_electron_barriers_at_the_semiconductors_upper_and_lower_faces_from_the_field_in_its_middle_eV": [0.14, 0.73], "k_mesh": [4, 4, 1], "largest_force_eV_per_angstrom": 0.115, "relaxation_settled": true, "thickest_mixed_layer_angstrom": 2.6, "contact_atoms": 50, "contact_atoms_over_3.6_angstrom_from_the_semiconductors": 31, "structure_from_the_learned_potential": {"lattice_angstrom": [[3.038, 5.808, 0.0], [-6.077, 5.808, 0.0], [-1.409, 2.118, 37.798]], "species": ["Ti", "Pt", "Pt", "Pt", "Pt", "Pt", "Pt", "Pt", "Pt", "Pt", "Ga", "Pt", "Ti", "Ti", "Ga", "O", "O", "Ga", "O", "O", "Ti", "O", "O", "Ga", "Ga", "Ga", "O", "O", "O", "O", "O", "O", "Ga", "Ga", "Ga", "O", "Ga", "Ga", "Ga", "O", "O", "O", "O", "O", "O", "O", "O", "O", "O", "O", "Ga", "Ga", "Ga", "Ga", "Ga", "Ga", "O", "O", "O", "O", "O", "O", "Ga", "Ga", "Ga", "Ga", "Ga", "Ga", "O", "O", "O", "O", "O", "O", "O", "O", "O", "O", "O", "O", "Ga", "Ga", "Ga", "Ga", "Ga", "Ga", "O", "O", "O", "O", "O", "O", "Ga", "Ga", "Ga", "Ga", "Ga", "Ga", "O", "O", "O", "O", "O", "O", "O", "O", "O", "O", "O", "O", "Ga", "Ga", "Ga", "Ga", "Ga", "Ga", "O", "O", "O", "O", "O", "O", "Ti", "Ga", "Ga", "Ti", "Pt", "Pt", "Pt", "Pt", "Pt", "Pt", "Pt", "Pt", "Pt", "Ti", "Pt", "Pt", "Pt", "Pt", "Pt", "Pt", "Pt", "Ti", "Pt", "Pt", "Pt", "Pt", "Pt", "Pt", "Pt", "Pt", "Ti", "Pt", "Pt", "Pt", "Pt", "Pt", "Pt", "Pt"], "cartesian_positions_angstrom": [[-0.408, 8.381, -16.252], [-2.355, 10.19, -16.341], [1.594, 6.617, -16.204], [-2.945, 7.502, -15.4], [1.191, 3.93, -15.386], [-0.784, 5.774, -15.335], [-5.672, 6.173, -14.357], [-3.178, 4.974, -14.298], [0.615, 7.832, -13.843], [-2.537, 9.416, -13.555], [-4.708, 8.129, -13.401], [-0.443, 4.04, -13.25], [-1.643, 6.96, -13.194], [1.676, 5.458, -12.759], [-3.143, 3.806, -12.166], [1.809, 6.928, -11.336], [-1.86, 7.12, -11.277], [-0.21, 2.746, -10.978], [1.759, 4.374, -11.003], [-4.548, 7.552, -11.029], [-2.944, 8.82, -10.895], [-1.621, 4.166, -11.013], [-4.509, 4.3, -10.882], [-4.534, 5.954, -10.026], [-1.559, 5.738, -10.024], [1.547, 5.85, -9.85], [-0.042, 2.886, -9.049], [-0.045, 5.836, -9.034], [-3.037, 5.928, -8.983], [-3.016, 8.718, -8.982], [0.068, 0.118, -8.949], [0.001, 8.618, -8.906], [1.476, 2.898, -7.934], [-1.559, 2.916, -7.906], [-1.452, 8.727, -7.87], [1.508, 4.536, -7.125], [-0.014, 5.76, -7.032], [-3.034, 5.73, -7.03], [-3.028, 11.546, -7.011], [-1.5, 4.532, -7.024], [-4.563, 4.531, -6.989], [-4.555, 7.17, -6.909], [1.538, 7.13, -6.901], [-1.538, 7.139, -6.879], [-3.047, 5.957, -5.063], [-0.002, 0.148, -5.062], [0.012, 5.954, -5.068], [-3.038, 8.578, -4.931], [0.0, 2.77, -4.931], [0.0, 8.578, -4.931], [-1.519, 7.369, -4.864], [-4.557, 7.369, -4.864], [-1.519, 1.561, -4.864], [-3.038, 4.38, -4.054], [-3.038, 10.188, -4.054], [0.0, 4.38, -4.054], [-1.519, 4.423, -3.02], [-4.557, 4.423, -3.02], [1.519, 4.423, -3.02], [-1.519, 7.234, -2.931], [-4.557, 7.234, -2.931], [1.519, 7.234, -2.931], [0.0, 7.276, -1.897], [-3.038, 7.276, -1.897], [0.0, 1.469, -1.897], [-1.519, 4.288, -1.087], [-1.519, 10.096, -1.087], [1.519, 4.288, -1.087], [0.0, 3.079, -1.02], [-3.038, 3.079, -1.02], [-3.038, 8.886, -1.02], [0.0, 5.69, -0.913], [-3.038, 5.69, -0.913], [-3.038, 11.498, -0.913], [-1.519, 4.504, 0.913], [-4.557, 4.504, 0.913], [1.519, 4.504, 0.913], [-1.519, 7.116, 1.02], [-4.557, 7.116, 1.02], [1.519, 7.116, 1.02], [0.0, 5.907, 1.087], [-3.038, 5.907, 1.087], [0.0, 0.099, 1.087], [-1.519, 2.918, 1.897], [-1.519, 8.726, 1.897], [1.519, 2.918, 1.897], [0.0, 2.961, 2.931], [-3.038, 2.961, 2.931], [-3.038, 8.769, 2.931], [0.0, 5.772, 3.02], [-3.038, 5.772, 3.02], [-3.038, 11.58, 3.02], [1.519, 5.814, 4.054], [-1.519, 5.814, 4.054], [-4.557, 5.814, 4.054], [0.0, 2.826, 4.864], [0.0, 8.634, 4.864], [-3.038, 8.634, 4.864], [-4.557, 7.424, 4.931], [-1.519, 1.616, 4.931], [-1.519, 7.424, 4.931], [1.528, 4.231, 5.091], [-1.499, 4.233, 5.059], [-1.545, 10.048, 5.08], [0.014, 5.574, 7.021], [-3.037, 3.123, 6.824], [-3.031, 8.805, 6.939], [-0.012, 3.001, 6.949], [-3.036, 11.48, 7.063], [-3.042, 5.665, 7.009], [-4.58, 4.49, 7.072], [1.564, 4.374, 7.072], [-1.532, 4.433, 7.032], [0.024, 7.317, 7.586], [-2.936, 7.23, 7.953], [-0.058, 1.46, 8.0], [1.342, 7.148, 8.863], [-1.316, 7.072, 8.851], [-4.506, 7.298, 9.002], [-1.55, 9.99, 8.993], [1.468, 4.439, 9.034], [-1.499, 4.385, 9.034], [-0.022, 5.515, 9.59], [-3.021, 3.934, 10.061], [-3.044, 10.306, 10.128], [-4.532, 7.433, 10.909], [-0.448, 3.142, 11.304], [2.584, 6.281, 11.911], [0.093, 8.269, 11.992], [-4.182, 4.946, 12.012], [-2.229, 6.947, 11.915], [-3.43, 9.313, 12.334], [0.085, 5.604, 11.987], [-1.779, 4.465, 13.529], [0.507, 2.432, 13.602], [-3.636, 6.526, 13.909], [3.091, 5.434, 14.478], [0.988, 7.274, 14.38], [-1.021, 9.231, 14.449], [-1.528, 6.543, 15.313], [-3.523, 8.594, 15.363], [0.441, 4.651, 15.301], [-3.94, 5.595, 16.274], [-1.975, 3.707, 16.153], [0.04, 1.88, 16.234], [-1.413, 8.77, 17.114], [2.602, 4.977, 17.158], [0.631, 6.88, 17.102], [0.084, 3.998, 17.96], [-1.89, 5.937, 18.004], [-3.958, 7.884, 18.032], [-2.355, 3.192, 18.841], [-0.348, 1.328, 18.883], [-4.433, 5.213, 18.998], [0.194, 6.29, 19.722], [-1.855, 8.287, 19.772], [2.213, 4.372, 19.771], [-4.365, 7.361, 20.698], [-0.356, 3.496, 20.659], [-2.347, 5.484, 20.752]]}, "structure_relaxed_in_r2scan": {"lattice_angstrom": [[3.038, 5.808, 0.0], [-6.077, 5.808, 0.0], [-1.507, 2.061, 37.731]], "species": ["Ti", "Pt", "Pt", "Pt", "Pt", "Pt", "Pt", "Pt", "Pt", "Pt", "Ga", "Pt", "Ti", "Ti", "Ga", "O", "O", "Ga", "O", "O", "Ti", "O", "O", "Ga", "Ga", "Ga", "O", "O", "O", "O", "O", "O", "Ga", "Ga", "Ga", "O", "Ga", "Ga", "Ga", "O", "O", "O", "O", "O", "O", "O", "O", "O", "O", "O", "Ga", "Ga", "Ga", "Ga", "Ga", "Ga", "O", "O", "O", "O", "O", "O", "Ga", "Ga", "Ga", "Ga", "Ga", "Ga", "O", "O", "O", "O", "O", "O", "O", "O", "O", "O", "O", "O", "Ga", "Ga", "Ga", "Ga", "Ga", "Ga", "O", "O", "O", "O", "O", "O", "Ga", "Ga", "Ga", "Ga", "Ga", "Ga", "O", "O", "O", "O", "O", "O", "O", "O", "O", "O", "O", "O", "Ga", "Ga", "Ga", "Ga", "Ga", "Ga", "O", "O", "O", "O", "O", "O", "Ti", "Ga", "Ga", "Ti", "Pt", "Pt", "Pt", "Pt", "Pt", "Pt", "Pt", "Pt", "Pt", "Ti", "Pt", "Pt", "Pt", "Pt", "Pt", "Pt", "Pt", "Ti", "Pt", "Pt", "Pt", "Pt", "Pt", "Pt", "Pt", "Pt", "Ti", "Pt", "Pt", "Pt", "Pt", "Pt", "Pt", "Pt"], "cartesian_positions_angstrom": [[-0.248, 8.461, -16.248], [-2.165, 10.236, -16.281], [1.73, 6.736, -16.187], [-2.797, 7.517, -15.407], [1.361, 4.048, -15.398], [-0.638, 5.851, -15.278], [-5.679, 6.142, -14.291], [-3.117, 5.016, -14.274], [0.697, 7.837, -13.802], [-2.506, 9.362, -13.49], [-4.678, 8.157, -13.503], [-0.447, 3.995, -13.316], [-1.589, 6.954, -13.131], [1.656, 5.459, -12.76], [-3.138, 3.828, -12.149], [1.798, 6.922, -11.326], [-1.862, 7.091, -11.24], [-0.24, 2.759, -11.019], [1.764, 4.378, -11.026], [-4.554, 7.575, -10.983], [-2.964, 8.808, -10.901], [-1.671, 4.114, -10.904], [-4.52, 4.302, -10.852], [-4.552, 5.959, -10.02], [-1.576, 5.708, -9.985], [1.539, 5.843, -9.856], [-0.041, 2.879, -9.029], [-0.043, 5.82, -9.007], [-3.06, 5.934, -8.948], [-3.018, 8.732, -8.946], [0.049, 0.1, -8.925], [-0.016, 8.603, -8.86], [1.475, 2.9, -7.937], [-1.554, 2.916, -7.91], [-1.477, 8.733, -7.853], [1.5, 4.524, -7.07], [-0.016, 5.753, -7.031], [-3.044, 5.731, -7.024], [-3.036, 11.542, -7.007], [-1.51, 4.529, -6.998], [-4.569, 4.531, -6.942], [-4.565, 7.171, -6.878], [1.535, 7.129, -6.872], [-1.543, 7.134, -6.85], [-3.05, 5.965, -5.033], [-0.006, 0.155, -5.033], [0.007, 5.96, -5.039], [-3.038, 8.578, -4.931], [0.0, 2.77, -4.931], [0.0, 8.578, -4.931], [-1.519, 7.369, -4.864], [-4.557, 7.369, -4.864], [-1.519, 1.561, -4.864], [-3.038, 4.38, -4.054], [-3.038, 10.188, -4.054], [0.0, 4.38, -4.054], [-1.519, 4.423, -3.02], [-4.557, 4.423, -3.02], [1.519, 4.423, -3.02], [-1.519, 7.234, -2.931], [-4.557, 7.234, -2.931], [1.519, 7.234, -2.931], [0.0, 7.276, -1.897], [-3.038, 7.276, -1.897], [0.0, 1.469, -1.897], [-1.519, 4.288, -1.087], [-1.519, 10.096, -1.087], [1.519, 4.288, -1.087], [0.0, 3.079, -1.02], [-3.038, 3.079, -1.02], [-3.038, 8.886, -1.02], [0.0, 5.69, -0.913], [-3.038, 5.69, -0.913], [-3.038, 11.498, -0.913], [-1.519, 4.504, 0.913], [-4.557, 4.504, 0.913], [1.519, 4.504, 0.913], [-1.519, 7.116, 1.02], [-4.557, 7.116, 1.02], [1.519, 7.116, 1.02], [0.0, 5.907, 1.087], [-3.038, 5.907, 1.087], [0.0, 0.099, 1.087], [-1.519, 2.918, 1.897], [-1.519, 8.726, 1.897], [1.519, 2.918, 1.897], [0.0, 2.961, 2.931], [-3.038, 2.961, 2.931], [-3.038, 8.769, 2.931], [0.0, 5.772, 3.02], [-3.038, 5.772, 3.02], [-3.038, 11.58, 3.02], [1.519, 5.814, 4.054], [-1.519, 5.814, 4.054], [-4.557, 5.814, 4.054], [0.0, 2.826, 4.864], [0.0, 8.634, 4.864], [-3.038, 8.634, 4.864], [-4.557, 7.424, 4.931], [-1.519, 1.616, 4.931], [-1.519, 7.424, 4.931], [1.53, 4.221, 5.057], [-1.506, 4.225, 5.032], [-1.546, 10.04, 5.053], [0.013, 5.575, 6.953], [-3.041, 3.112, 6.804], [-3.039, 8.8, 6.912], [-0.01, 2.998, 6.914], [-3.039, 11.473, 7.028], [-3.053, 5.663, 6.989], [-4.584, 4.482, 7.08], [1.559, 4.375, 7.067], [-1.536, 4.437, 7.028], [0.017, 7.303, 7.576], [-2.952, 7.226, 7.953], [-0.06, 1.45, 7.978], [1.343, 7.132, 8.823], [-1.324, 7.044, 8.824], [-4.523, 7.305, 8.986], [-1.566, 9.973, 8.981], [1.473, 4.434, 9.023], [-1.506, 4.356, 8.994], [-0.026, 5.485, 9.569], [-3.026, 3.89, 10.05], [-3.048, 10.323, 10.17], [-4.561, 7.477, 10.912], [-0.454, 3.144, 11.313], [2.591, 6.299, 11.923], [0.078, 8.311, 12.057], [-4.182, 4.956, 11.977], [-2.253, 6.966, 11.855], [-3.413, 9.32, 12.388], [0.079, 5.651, 11.903], [-1.755, 4.558, 13.511], [0.479, 2.468, 13.636], [-3.627, 6.561, 13.887], [3.108, 5.489, 14.468], [0.983, 7.331, 14.414], [-0.981, 9.301, 14.479], [-1.51, 6.628, 15.306], [-3.506, 8.635, 15.324], [0.435, 4.697, 15.286], [-3.907, 5.68, 16.262], [-1.946, 3.802, 16.14], [0.054, 1.913, 16.246], [-1.392, 8.855, 17.114], [2.619, 5.03, 17.125], [0.649, 6.937, 17.103], [0.097, 4.036, 17.944], [-1.853, 5.984, 17.992], [-3.931, 7.946, 17.983], [-2.327, 3.26, 18.823], [-0.314, 1.405, 18.877], [-4.41, 5.265, 18.966], [0.274, 6.351, 19.692], [-1.825, 8.311, 19.739], [2.248, 4.402, 19.724], [-4.308, 7.394, 20.664], [-0.328, 3.514, 20.645], [-2.303, 5.52, 20.711]]}}], "notes_on_the_results": {"notes": ["in cells 1, 2 and 4 one or more of the contact's atoms have at least four O neighbours, as in their oxide, which the mixed layer's thickness can miss; the barrier is that of this reacted interface", "at electron barriers under 0.31 eV the Fermi level is inside r²SCAN's own conduction band, whose electrons may hold the barrier up", "in 3 of its 4 cells the two crystals have mixed, so the interface isn't abrupt: the barrier there is that of the mixed layer found, and not of the contact's own crystal and face, and the interface energy includes the heat of that reaction, as far as this thin cell and short search let it go", "the search could add or remove atoms at the chemical potentials given, as if from a reservoir, and the interface energy includes what that gained; had the two crystals been their only source, with pure elements left over, the same cells would give 2.57 J/m², or less if those elements reacted in turn", "the valence edge is the highest level on the k-mesh, without spin–orbit coupling, so the gap and the hole barrier may be a little over this method's converged values"]}, "run_times": ["structure search with the learned potential PET-MAD, 5 runs (149 to 232 atoms): 1,119 to 1,726 s each on 16 vCPUs (AMD EPYC).", "r²SCAN relaxation, 4 runs (149 to 231 atoms): 344 to 940 s each on 16 vCPUs (AMD EPYC, Intel Xeon).", "r²SCAN single point (218 atoms): 721 s on 60 vCPUs (Intel Xeon).", "r²SCAN single point (231 atoms): 279 s on 60 vCPUs (Intel Xeon).", "r²SCAN single point, 2 runs (149 to 160 atoms): 216 to 337 s each on 16 vCPUs (AMD EPYC)."]}